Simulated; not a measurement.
{"formula": "Ba3BiN", "space_group": "P6_3/mmc", "property": "lattice thermal conductivity", "of": {"temperature_K": 300}, "method": {"name": "the phonons' Boltzmann equation with three-phonon, four-phonon and isotope scattering, and wave-like tunnelling between branches, on forces from r²SCAN+rVV10", "program": "The DFT code, phono3py 4.13 and FourPhonon 1.3, with our own scripts for the force constants", "known_error": "In our test of r²SCAN near 300 K on 7 crystals with such strongly damped phonons, it was typically a factor of 1.4 from the measured value, and mostly too low."}, "notes": ["The crystal is taken as perfectly ordered, and any mixing of its elements on one kind of site, as in a solid solution, would usually lower the conductivity, and greatly if their masses differ widely.", "The conductivity is a mean over directions, for the perfect lattice as it is at 0 K, whether or not that survives to this temperature.", "The force constants were fitted to the forces in 68 randomly displaced supercells, with Born charges found by perturbation theory with r²SCAN.", "The strongest bonds set the cubic forces' share, which says little of a loosely held atom.", "The carriers' medians are weighted by the heat that each mode carries, and that of the free path needn't be the product of the other two. These medians follow whichever modes still carry the heat, so more scattering can raise them.", "The carriers' speed along a direction is only its part that way, and the figures that name no direction are of the mean.", "Branches are counted from the lowest at each wavevector.", "The phonons' mesh has 891 wavevectors, and a listed mode's share of the heat is that of all its equivalent wavevectors together. The modes nearest Γ also stand for the longer waves that the mesh misses, so their shares, and those of the lowest frequencies, depend on the mesh.", "Tunnelling between branches is in the conductivity, and is left out of the shares of the heat and of the medians.", "The grains' walls are taken to scatter every phonon. The values by axis within one grain have the bulk crystal's tunnelling.", "Wavevectors q are in the reciprocal axes of the conventional cell.", "The vibrations are calculated without spin–orbit coupling, which can shift them with such heavy atoms.", "The remaining notes are on the crystal's structure and ground state.", "Without spin–orbit coupling, the gap in r²SCAN+rVV10 of a compound of Pb, Bi or Po can be far wider than the real one, as it is in PbTe and Bi₂Te₃.", "With spin–orbit coupling a gap in r²SCAN+rVV10 is usually too narrow, so it needn't be nearer the real one than the gap without."], "caution": "Some of these results are doubtful; see the notes after them.", "values": {"conductivity_W_per_m_K": 1.5, "conductivity_by_axis_W_per_m_K": {"a": 0.89, "b": 0.89, "c": 2.8}, "isotopically_pure_conductivity_W_per_m_K": 1.5, "conductivity_in_100_nm_grains_W_per_m_K": 1.3, "conductivity_by_axis_within_one_100_nm_grain_W_per_m_K": {"a": 0.71, "b": 0.71, "c": 2.5}, "frequency_below_which_heat_is_carried_in_100_nm_grains_cm-1": {"50%": 47, "90%": 253}, "percent_of_heat_by_the_lowest_three_branches_in_100_nm_grains": 46, "lattice_thermal_diffusivity_mm2_per_s": 1.3, "isochoric_heat_capacity_MJ_per_m3_K": 1.18, "heat_carriers": {"median_free_path_nm": 8.8, "median_speed_km_per_s": 1.8, "median_lifetime_ps": 5.9, "percent_of_heat_capacity_that_carries_half_the_heat": 4.1}, "heat_carriers_along_the_best_direction": {"median_speed_km_per_s": 1.9, "median_lifetime_ps": 5.1, "percent_of_heat_capacity_that_carries_half_the_heat": 3.6}, "heat_carriers_along_the_worst_direction": {"median_speed_km_per_s": 1.1, "median_lifetime_ps": 8.8, "percent_of_heat_capacity_that_carries_half_the_heat": 0.63}, "frequency_below_which_heat_is_carried_cm-1": {"50%": 38, "90%": 245}, "percent_of_heat_by_frequency_cm-1": {"0 to 50": 59, "50 to 100": 25, "100 to 150": 3, "150 to 200": 0, "200 to 250": 4, "250 to 300": 5, "over 300": 5}, "percent_of_heat_by_branch": {"1": 19, "2": 18, "3": 15, "4": 3, "5": 1, "6": 2, "7 to 30": 41}, "modes_that_carry_the_most_heat": [{"branch": 3, "at": "q = (1/9, 0, 0)", "equivalent_wavevectors": 6, "frequency_cm-1": 17, "speed_km_per_s": 3.0, "lifetime_ps": 40, "percent_of_heat": 4.1}, {"branch": 2, "at": "q = (1/9, 0, 1/11)", "equivalent_wavevectors": 12, "frequency_cm-1": 15, "speed_km_per_s": 2.1, "lifetime_ps": 33, "percent_of_heat": 2.7}, {"branch": 2, "at": "q = (1/9, 0, 0)", "equivalent_wavevectors": 6, "frequency_cm-1": 11, "speed_km_per_s": 1.8, "lifetime_ps": 62, "percent_of_heat": 2.3}, {"branch": 3, "at": "q = (1/9, 0, 1/11)", "equivalent_wavevectors": 12, "frequency_cm-1": 19, "speed_km_per_s": 2.4, "lifetime_ps": 18, "percent_of_heat": 2.0}, {"branch": 1, "at": "q = (2/9, 1/9, 1/11)", "equivalent_wavevectors": 24, "frequency_cm-1": 19, "speed_km_per_s": 2.6, "lifetime_ps": 9.3, "percent_of_heat": 1.7}, {"branch": 1, "at": "q = (1/9, 1/9, 1/11)", "equivalent_wavevectors": 12, "frequency_cm-1": 18, "speed_km_per_s": 2.6, "lifetime_ps": 15, "percent_of_heat": 1.6}, {"branch": 3, "at": "q = (0, 0, 1/11)", "equivalent_wavevectors": 2, "frequency_cm-1": 16, "speed_km_per_s": 3.3, "lifetime_ps": 41, "percent_of_heat": 1.4}, {"branch": 1, "at": "q = (1/9, 0, 1/11)", "equivalent_wavevectors": 12, "frequency_cm-1": 12, "speed_km_per_s": 1.6, "lifetime_ps": 28, "percent_of_heat": 1.4}], "heat_capacity_weighted_anharmonic_linewidth_percent_of_frequency": 4.2, "cubic_forces_at_classical_thermal_displacements_percent_of_harmonic": 17, "four_phonon_percent_of_heat_carrying_phonons_scattering": 13, "tunnelling_percent_of_conductivity": 8}, "structure": {"cell": {"a": 7.616, "c": 6.668}, "sites": [["Ba", "6h", 0.8413, 0.6826, 0.25], ["Bi", "2c", "1/3", "2/3", 0.25], ["N", "2a", 0, 0, 0]], "relaxed_in": "r²SCAN+rVV10", "starting_structure": "a calculated one from the Materials Project"}, "ground_state": {"method": "r²SCAN+rVV10", "program": "dft", "energy_above_hull_meV_per_atom": 0, "magnetic_order": "none"}, "notes_on_the_results": {"notes": ["The conductivity would be 18% higher without four-phonon scattering, and 4% lower in the relaxation-time approximation.", "Our own correction for the longest sound waves, which phono3py's mesh samples poorly, gives 6% of the conductivity.", "Tunnelling isn't calculated again for the mean values without four-phonon scattering, with one isotope of each element and in grains, but is held at 0.12 W/(m K).", "By the fitted force constants, the lowest optical mode at Γ is 34 cm⁻¹, moving the atoms mostly perpendicular to c, with 100% of its kinetic energy on Ba; and the lowest mode of the waves that double the cell, at M, is 14 cm⁻¹, moving the atoms mostly along c, with 96% of its kinetic energy on Ba. Under 40 cm⁻¹ the fit can be off by tens of cm⁻¹, and can hide a weak instability.", "At 300 K its phonons are strongly damped. Heat then also shifts their frequencies, which is left out, and can change the value by a third or more.", "A separate calculation of its harmonic spectrum, by frozen waves, found no imaginary mode at its own wavevectors.", "The remaining notes are on the crystal's structure and ground state.", "Learned potentials relaxed some other structures of this formula and put them higher, and DFT didn't calculate them, so one may still be lower."]}, "run_times": {"this_property": ["Drawing of randomly displaced supercells: 1 s on 4 vCPUs (AMD EPYC).", "r²SCAN+rVV10 single point, 72 runs: from 9 s (30 atoms, 2×2×2 k-mesh) to 37 s (50 atoms, 12 k-points) on 16 vCPUs (AMD EPYC), summing to 22 min.", "r²SCAN DFPT permittivity and Born charges with their ground state (10 atoms, 80 k-points, 252-point k-mesh for the density and further k-points of its own for the field's response): 51 s on 16 vCPUs (AMD EPYC).", "phono3py and FourPhonon, phonon Boltzmann transport with three-phonon scattering and randomly sampled four-phonon processes, after a fit of force constants to given forces (10 atoms, 891 three-phonon q-points): 2.6 min on 16 vCPUs (AMD EPYC).", "Together these used 6.8 vCPU-hours."]}}